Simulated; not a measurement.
{"formula": "Li2BaSiO4", "space_group": "P6_3cm", "property": "spin–orbit splittings at the band edges", "method": {"name": "r²SCAN with spin–orbit coupling", "program": "dft", "known_error": "In our tests on 11 semiconductors with no atom heavier than tellurium, r²SCAN's split-off energies were typically 5% under the measured ones (in Carrier and Wei, arXiv:cond-mat/0403409), while its gaps are usually too narrow, and its spin splittings have had only one test against measurement (Sakano et al., arXiv:1205.3005)."}, "notes": ["The bands, and so the gap, were made self-consistent with spin–orbit coupling, with no atom moved.", "The remaining notes are on the crystal's structure and ground state.", "The gap in r²SCAN is typically 20 to 30% too narrow, by our tests."], "values": {"r²SCAN_gap_without_the_coupling_eV": 5.32, "r²SCAN_gap_with_the_coupling_eV": 5.32, "valence_top_at": "Γ", "conduction_bottom_at": "Γ", "valence_spin_splitting_meV": 0, "valence_spin_splitting_coefficient_α_eV_Å": "under 0.05", "conduction_spin_splitting_meV": 0, "conduction_spin_splitting_coefficient_α_eV_Å": "under 0.05"}, "structure": {"cell": {"a": 8.101, "c": 10.581}, "sites": [["Li", "6c", 0.2262, 0, 0], ["Li", "6c", 0.2671, 0, 0.3615], ["Ba", "6c", 0.4265, 0, 0.6486], ["Si", "2a", 0, 0, 0.2327], ["Si", "4b", "1/3", "2/3", 0.4022], ["O", "2a", 0, 0, 0.391], ["O", "4b", "1/3", "2/3", 0.2481], ["O", "6c", 0.1926, 0, 0.1859], ["O", "12d", 0.2241, 0.4462, 0.9529]], "relaxed_in": "r²SCAN", "starting_structure": "a measured one from the Crystallography Open Database"}, "ground_state": {"method": "r²SCAN", "program": "dft", "energy_above_hull_meV_per_atom": 0, "magnetic_order": "none"}, "notes_on_the_results": {"notes": ["Without the coupling, neither edge is a threefold level that lies clear of the other bands, so no split-off energy is given.", "Spins at the valence edge: the band's two branches lie within 1 meV of each other. Near Γ they have no splitting that is linear in k, or one with a coefficient under 0.05 eV Å. The fit gives about 0.042, which is too small to be resolved here.", "Spins at the conduction edge: the band's two branches lie within 1 meV of each other. Near Γ they have no splitting that is linear in k, or one with a coefficient under 0.05 eV Å. The fit gives about 0.038, which is too small to be resolved here."]}, "run_times": {"this_property": ["r²SCAN+SOC single point with band energies (48 atoms, 3×3×3 k-mesh, with a search for the band edges over many further k-points): 2.5 min on 16 vCPUs (AMD EPYC)."]}}